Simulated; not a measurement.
{"formula": "SrSO4", "space_group": "P6_422", "property": "spin–orbit splittings at the band edges", "method": {"name": "r²SCAN with spin–orbit coupling", "program": "dft", "known_error": "In our tests on 11 semiconductors with no atom heavier than tellurium, r²SCAN's split-off energies were typically 5% under the measured ones (in Carrier and Wei, arXiv:cond-mat/0403409), while its gaps are usually too narrow, and its spin splittings have had only one test against measurement (Sakano et al., arXiv:1205.3005)."}, "notes": ["The bands, and so the gap, were made self-consistent with spin–orbit coupling, with no atom moved.", "The remaining notes are on the crystal's structure and ground state.", "The gap in r²SCAN is typically 20 to 30% too narrow, by our tests."], "structure": {"cell": {"a": 7.32, "c": 6.513}, "sites": [["Sr", "3c", 0.5, 0, 0], ["S", "3d", 0.5, 0, 0.5], ["O", "12k", 0.1317, 0.4503, 0.6977]], "relaxed_in": "r²SCAN", "starting_structure": "a guess, made by putting other elements into another crystal's structure, and relaxing or resizing it with learned potentials"}, "values": {"r²SCAN_gap_without_the_coupling_eV": 6.29, "r²SCAN_gap_with_the_coupling_eV": 6.29, "valence_top_at": "Γ", "conduction_bottom_at": "Γ", "valence_spin_splitting_meV": 0, "valence_spin_splitting_coefficient_α_eV_Å": "under 0.05", "conduction_spin_splitting_meV": 0, "conduction_spin_splitting_coefficient_α_eV_Å": "under 0.05"}, "ground_state": {"method": "r²SCAN", "program": "dft", "energy_above_hull_meV_per_atom": 21, "magnetic_order": "none"}, "notes_on_the_results": {"notes": ["Without the coupling, neither edge is a threefold level that lies clear of the other bands, so no split-off energy is given.", "Spins at the valence edge: the band's two branches lie within 1 meV of each other. Near Γ they have no splitting that is linear in k, or one with a coefficient under 0.05 eV Å.", "Spins at the conduction edge: the band's two branches lie within 1 meV of each other. Near Γ they have no splitting that is linear in k, or one with a coefficient under 0.05 eV Å.", "The remaining notes are on the crystal's structure and ground state.", "The crystal lies 21 meV per atom above another structure of this formula, one built by analogy with a form of SrSeO₄, in space group P2_1/c.", "Another structure of this formula, a measured one (COD 9004483) in space group Pnma, lies 19 meV per atom below the crystal."]}, "run_times": {"this_property": ["r²SCAN+SOC single point with band energies (18 atoms, 4×4×4 k-mesh, with a search for the band edges over many further k-points): 39 s on 16 vCPUs (AMD EPYC)."]}}